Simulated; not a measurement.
{"formula": "Na2S2O7", "space_group": "P-1", "property": "infrared spectrum", "method": {"name": "r²SCAN, from the harmonic vibrations at Γ and the Born charges", "program": "dft", "known_error": "In our tests of r²SCAN on 200 measured infrared and Raman lines of 41 crystals, half of the frequencies were within 1.6% and nine in ten within 7%, soft ones worst, but no intensity was compared with a measurement."}, "notes": ["By symmetry, the optical modes are 33Ag, seen in Raman spectra alone; and 30Au, seen in infrared spectra alone.", "Only a few kinds of bond are examined in naming a mode's motion, so it may also stretch others.", "The lines are at their harmonic, transverse frequencies. Stability away from Γ wasn't calculated. Intensities are areas, averaged over directions and for a mole of the formula as it's written. A relative one has the largest as 100, and is null where symmetry forbids the line. Only the main shares of the kinetic energy are given.", "The remaining notes are on the crystal's structure and ground state.", "The gap in r²SCAN is typically 20 to 30% too narrow, by our tests."], "caution": "Some of these results are doubtful; see the notes after them.", "structure": {"cell": {"a": 6.751, "b": 6.818, "c": 6.861, "alpha": 83.57, "beta": 62.97, "gamma": 83.66}, "sites": [["Na", "2i", 0.1184, 0.1655, 0.255], ["Na", "2i", 0.2712, 0.3616, 0.6749], ["S", "2i", 0.2336, 0.6596, 0.2501], ["S", "2i", 0.3581, 0.8587, 0.8134], ["O", "2i", 0.0845, 0.8291, 0.35], ["O", "2i", 0.1161, 0.5101, 0.2172], ["O", "2i", 0.2061, 0.74, 0.7912], ["O", "2i", 0.2645, 0.0526, 0.8917], ["O", "2i", 0.3777, 0.5842, 0.3492], ["O", "2i", 0.4159, 0.739, 0.0096], ["O", "2i", 0.4183, 0.1437, 0.3639]], "relaxed_in": "r²SCAN", "starting_structure": "a measured one from the Crystallography Open Database"}, "values": {"infrared_active_lines": 30, "strongest_line_cm-1": 545, "its_intensity_km_per_mol": 890, "total_intensity_km_per_mol": 4849, "highest_polar_longitudinal_frequency_cm-1": 1348, "lines": [{"frequency_cm-1": 60, "symmetry": "Ag", "relative_intensity": null, "raman_active": true, "kinetic_energy": "O 65%, S 24%", "motion": "turns S₂O₇ groups"}, {"frequency_cm-1": 64, "symmetry": "Au", "relative_intensity": 0, "raman_active": false, "kinetic_energy": "O 58%, Na 33%"}, {"frequency_cm-1": 82, "symmetry": "Ag", "relative_intensity": null, "raman_active": true, "kinetic_energy": "Na 44%, O 37%, S 19%"}, {"frequency_cm-1": 89, "symmetry": "Ag", "relative_intensity": null, "raman_active": true, "kinetic_energy": "O 50%, Na 38%"}, {"frequency_cm-1": 94, "symmetry": "Au", "relative_intensity": 4, "raman_active": false, "kinetic_energy": "O 45%, Na 40%, S 16%", "motion": "turns S₂O₇ groups"}, {"frequency_cm-1": 98, "symmetry": "Ag", "relative_intensity": null, "raman_active": true, "kinetic_energy": "O 62%, S 26%", "motion": "shifts S₂O₇ groups"}, {"frequency_cm-1": 104, "symmetry": "Ag", "relative_intensity": null, "raman_active": true, "kinetic_energy": "O 64%, Na 26%"}, {"frequency_cm-1": 108, "symmetry": "Au", "relative_intensity": 5, "raman_active": false, "kinetic_energy": "O 65%, Na 28%"}, {"frequency_cm-1": 110, "symmetry": "Ag", "relative_intensity": null, "raman_active": true, "kinetic_energy": "Na 49%, O 44%"}, {"frequency_cm-1": 118, "symmetry": "Ag", "relative_intensity": null, "raman_active": true, "kinetic_energy": "O 72%, S 16%"}, {"frequency_cm-1": 122, "symmetry": "Ag", "relative_intensity": null, "raman_active": true, "kinetic_energy": "O 65%, S 27%"}, {"frequency_cm-1": 125, "symmetry": "Au", "relative_intensity": 4, "raman_active": false, "kinetic_energy": "O 61%, Na 27%", "motion": "turns S₂O₇ groups"}, {"frequency_cm-1": 143, "symmetry": "Au", "relative_intensity": 4, "raman_active": false, "kinetic_energy": "O 66%, Na 33%"}, {"frequency_cm-1": 155, "symmetry": "Ag", "relative_intensity": null, "raman_active": true, "kinetic_energy": "Na 59%, O 34%"}, {"frequency_cm-1": 162, "symmetry": "Au", "relative_intensity": 0, "raman_active": false, "kinetic_energy": "O 75%, Na 21%", "motion": "bends S₂O₇ groups"}, {"frequency_cm-1": 162, "symmetry": "Ag", "relative_intensity": null, "raman_active": true, "kinetic_energy": "O 55%, Na 43%"}, {"frequency_cm-1": 163, "symmetry": "Au", "relative_intensity": 2, "raman_active": false, "kinetic_energy": "O 49%, Na 48%"}, {"frequency_cm-1": 174, "symmetry": "Au", "relative_intensity": 11, "raman_active": false, "kinetic_energy": "Na 63%, O 26%"}, {"frequency_cm-1": 181, "symmetry": "Ag", "relative_intensity": null, "raman_active": true, "kinetic_energy": "Na 62%, O 34%"}, {"frequency_cm-1": 193, "symmetry": "Au", "relative_intensity": 13, "raman_active": false, "kinetic_energy": "Na 66%, O 28%"}, {"frequency_cm-1": 197, "symmetry": "Au", "relative_intensity": 5, "raman_active": false, "kinetic_energy": "Na 59%, O 36%"}, {"frequency_cm-1": 200, "symmetry": "Ag", "relative_intensity": null, "raman_active": true, "kinetic_energy": "Na 53%, O 40%"}, {"frequency_cm-1": 203, "symmetry": "Au", "relative_intensity": 2, "raman_active": false, "kinetic_energy": "Na 52%, O 41%"}, {"frequency_cm-1": 204, "symmetry": "Ag", "relative_intensity": null, "raman_active": true, "kinetic_energy": "Na 65%, O 30%"}, {"frequency_cm-1": 209, "symmetry": "Ag", "relative_intensity": null, "raman_active": true, "kinetic_energy": "Na 53%, O 41%"}, {"frequency_cm-1": 248, "symmetry": "Au", "relative_intensity": 9, "raman_active": false, "kinetic_energy": "Na 62%, O 34%"}, {"frequency_cm-1": 253, "symmetry": "Ag", "relative_intensity": null, "raman_active": true, "kinetic_energy": "Na 61%, O 34%"}, {"frequency_cm-1": 322, "symmetry": "Ag", "relative_intensity": null, "raman_active": true, "kinetic_energy": "O 90%", "motion": "bends S₂O₇ groups"}, {"frequency_cm-1": 327, "symmetry": "Au", "relative_intensity": 0, "raman_active": false, "kinetic_energy": "O 89%", "motion": "bends S₂O₇ groups"}, {"frequency_cm-1": 338, "symmetry": "Au", "relative_intensity": 0, "raman_active": false, "kinetic_energy": "O 86%", "motion": "bends S₂O₇ groups"}, {"frequency_cm-1": 339, "symmetry": "Ag", "relative_intensity": null, "raman_active": true, "kinetic_energy": "O 85%", "motion": "bends S₂O₇ groups"}, {"frequency_cm-1": 344, "symmetry": "Au", "relative_intensity": 3, "raman_active": false, "kinetic_energy": "O 86%", "motion": "bends S₂O₇ groups"}, {"frequency_cm-1": 353, "symmetry": "Ag", "relative_intensity": null, "raman_active": true, "kinetic_energy": "O 90%", "motion": "bends S₂O₇ groups"}, {"frequency_cm-1": 449, "symmetry": "Au", "relative_intensity": 0, "raman_active": false, "kinetic_energy": "O 99%", "motion": "bends S₂O₇ groups"}, {"frequency_cm-1": 450, "symmetry": "Ag", "relative_intensity": null, "raman_active": true, "kinetic_energy": "O 99%", "motion": "bends S₂O₇ groups"}, {"frequency_cm-1": 509, "symmetry": "Ag", "relative_intensity": null, "raman_active": true, "kinetic_energy": "O 95%", "motion": "bends S₂O₇ groups"}, {"frequency_cm-1": 510, "symmetry": "Au", "relative_intensity": 4, "raman_active": false, "kinetic_energy": "O 92%", "motion": "bends S₂O₇ groups"}, {"frequency_cm-1": 545, "symmetry": "Au", "relative_intensity": 100, "raman_active": false, "kinetic_energy": "S 54%, O 46%", "motion": "bends S₂O₇ groups"}, {"frequency_cm-1": 547, "symmetry": "Ag", "relative_intensity": null, "raman_active": true, "kinetic_energy": "O 80%, S 20%", "motion": "bends S₂O₇ groups"}, {"frequency_cm-1": 551, "symmetry": "Au", "relative_intensity": 2, "raman_active": false, "kinetic_energy": "O 82%, S 17%", "motion": "bends S₂O₇ groups"}, {"frequency_cm-1": 554, "symmetry": "Ag", "relative_intensity": null, "raman_active": true, "kinetic_energy": "O 79%, S 21%", "motion": "bends S₂O₇ groups"}, {"frequency_cm-1": 564, "symmetry": "Au", "relative_intensity": 0, "raman_active": false, "kinetic_energy": "O 80%, S 20%", "motion": "bends S₂O₇ groups"}, {"frequency_cm-1": 567, "symmetry": "Ag", "relative_intensity": null, "raman_active": true, "kinetic_energy": "O 52%, S 48%", "motion": "bends S₂O₇ groups"}, {"frequency_cm-1": 579, "symmetry": "Au", "relative_intensity": 11, "raman_active": false, "kinetic_energy": "O 80%, S 20%", "motion": "bends S₂O₇ groups"}, {"frequency_cm-1": 596, "symmetry": "Ag", "relative_intensity": null, "raman_active": true, "kinetic_energy": "O 78%, S 21%", "motion": "bends S₂O₇ groups"}, {"frequency_cm-1": 644, "symmetry": "Au", "relative_intensity": 1, "raman_active": false, "kinetic_energy": "O 75%, S 25%", "motion": "bends S₂O₇ groups"}, {"frequency_cm-1": 647, "symmetry": "Ag", "relative_intensity": null, "raman_active": true, "kinetic_energy": "O 76%, S 24%", "motion": "bends S₂O₇ groups"}, {"frequency_cm-1": 712, "symmetry": "Au", "relative_intensity": 23, "raman_active": false, "kinetic_energy": "O 68%, S 32%", "motion": "stretches S–O"}, {"frequency_cm-1": 723, "symmetry": "Ag", "relative_intensity": null, "raman_active": true, "kinetic_energy": "O 75%, S 25%", "motion": "stretches S–O"}, {"frequency_cm-1": 763, "symmetry": "Au", "relative_intensity": 57, "raman_active": false, "kinetic_energy": "O 80%, S 20%", "motion": "stretches S–O antisymmetrically"}, {"frequency_cm-1": 766, "symmetry": "Ag", "relative_intensity": null, "raman_active": true, "kinetic_energy": "O 72%, S 28%", "motion": "stretches S–O"}, {"frequency_cm-1": 1046, "symmetry": "Ag", "relative_intensity": null, "raman_active": true, "kinetic_energy": "O 96%", "motion": "stretches S–O symmetrically"}, {"frequency_cm-1": 1047, "symmetry": "Au", "relative_intensity": 19, "raman_active": false, "kinetic_energy": "O 97%", "motion": "stretches S–O symmetrically"}, {"frequency_cm-1": 1097, "symmetry": "Au", "relative_intensity": 5, "raman_active": false, "kinetic_energy": "O 85%, S 15%", "motion": "stretches S–O symmetrically"}, {"frequency_cm-1": 1103, "symmetry": "Ag", "relative_intensity": null, "raman_active": true, "kinetic_energy": "O 84%, S 16%", "motion": "stretches S–O symmetrically"}, {"frequency_cm-1": 1242, "symmetry": "Au", "relative_intensity": 88, "raman_active": false, "kinetic_energy": "O 56%, S 44%", "motion": "stretches S–O antisymmetrically"}, {"frequency_cm-1": 1244, "symmetry": "Ag", "relative_intensity": null, "raman_active": true, "kinetic_energy": "O 56%, S 44%", "motion": "stretches S–O antisymmetrically"}, {"frequency_cm-1": 1265, "symmetry": "Ag", "relative_intensity": null, "raman_active": true, "kinetic_energy": "O 55%, S 45%", "motion": "stretches S–O antisymmetrically"}, {"frequency_cm-1": 1275, "symmetry": "Au", "relative_intensity": 39, "raman_active": false, "kinetic_energy": "O 55%, S 45%", "motion": "stretches S–O antisymmetrically"}, {"frequency_cm-1": 1280, "symmetry": "Au", "relative_intensity": 100, "raman_active": false, "kinetic_energy": "O 54%, S 46%", "motion": "stretches S–O antisymmetrically"}, {"frequency_cm-1": 1292, "symmetry": "Ag", "relative_intensity": null, "raman_active": true, "kinetic_energy": "O 55%, S 45%", "motion": "stretches S–O antisymmetrically"}, {"frequency_cm-1": 1294, "symmetry": "Au", "relative_intensity": 33, "raman_active": false, "kinetic_energy": "O 55%, S 45%", "motion": "stretches S–O antisymmetrically"}, {"frequency_cm-1": 1299, "symmetry": "Ag", "relative_intensity": null, "raman_active": true, "kinetic_energy": "O 54%, S 46%", "motion": "stretches S–O antisymmetrically"}]}, "ground_state": {"method": "r²SCAN", "program": "dft", "energy_above_hull_meV_per_atom": 0, "magnetic_order": "none"}, "notes_on_the_results": {"notes": ["The second strongest line, at 1280 cm⁻¹, is 100% as strong as the strongest, so a small error could make them change places.", "The Born charges, as means over directions and each element's atoms, are 1.18 for Na, 3.26 for S and −1.27 for O. A line's dipole needn't follow from the mean Born charges, since their principal values run from −2.98 to −0.75 for O."]}, "run_times": {"this_property": ["r²SCAN DFPT Γ-point phonons, permittivity and Born charges with their ground state (22 atoms, 36 k-points, further k-points of its own for the field's response): 53 s on 16 vCPUs (AMD EPYC)."]}}